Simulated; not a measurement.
{"formula": "Hg4BeSe5", "space_group": "I-4", "property": "point defect", "of": {"defect": "interstitial H"}, "method": {"name": "r²SCAN+rVV10 supercell at one k-point, searched from several starting structures in PBEsol, corrected for its size, and set against HSE06's band edges", "program": "VASP 6.6.1, with our DFT code for the band edges and the permittivity, and pydefect 0.10.1 for the correction", "known_error": "Hydrogen's levels were 0.07 eV from measured ones on average in eight semiconductors; formation energies were 0.5 eV off for Schottky and Frenkel pairs, nearly all in halides, and a like calculation of neutral oxygen vacancies was 0.8 eV off."}, "notes": ["Charges from +1 to −1 were calculated, in a supercell of 50 atoms whose images lie 11.1 Å apart. There, at one mean-value k-point, away from Γ, VASP relaxed twelve defect structures with PBEsol, and then, with r²SCAN+rVV10, the best at each charge that the defect held. A relaxation stops, often at its first step in the second functional, once it is predicted to gain under 4 meV more in the first or 8 meV in the second, and that gain is counted. One that runs out of steps may have up to 50 meV left. The size correction (after Kumagai and Oba) uses a static permittivity of 18.8 to 20.0 by axis, from our DFT code's perturbation theory with r²SCAN. That functional gives this crystal a direct gap of only 0.16 eV, so the permittivity is a rough one, from a coarse k-mesh that avoids the points of high symmetry.", "H₂ is taken as no richer than at 1000 K and 1 bar, and all else is at 0 K.", "The remaining notes are on the crystal's structure and ground state.", "With spin–orbit coupling a gap in r²SCAN+rVV10 is usually too narrow, so it needn't be nearer the real one than the gap without."], "caution": "Some of these results are doubtful; see the notes after them.", "values": {"host_band_gap_eV": 0.62, "stable_charges": [1, 0], "transition_levels": [{"charges": "+1/0", "above_valence_band_eV": 0.62, "below_conduction_band_eV": 0.0, "kind": "shallow donor"}], "formation_energy_with_fermi_level_at_valence_band_top_eV": {"+1": 0.66, "0": 1.27}, "formation_energy_with_fermi_level_in_mid_gap_eV": 0.97, "growth_for_these_energies": {"favours_the_defect": "most", "chemical_potentials_from_elements_at_0_K_eV": {"H": -0.71}, "in_equilibrium_with": ["H₂ gas at 1000 K and 1 bar"]}}, "structure": {"cell": {"a": 9.336, "c": 5.957}, "sites": [["Hg", "8g", 0.1011, 0.2874, 0.4983], ["Be", "2a", 0, 0, 0], ["Se", "2c", 0, 0.5, 0.25], ["Se", "8g", 0.0843, 0.8201, 0.789]], "relaxed_in": "r²SCAN+rVV10", "starting_structure": "a calculated one, made by putting other elements into a structure from the Materials Project or the Crystallography Open Database and relaxing it with the learned potential PET-OMat"}, "ground_state": {"method": "r²SCAN+rVV10", "program": "our DFT code", "energy_above_hull_meV_per_atom": 35, "magnetic_order": "none"}, "notes_on_the_results": {"notes": ["Aligned by the mean electrostatic potential, HSE06's valence-band top lies 0.24 eV below r²SCAN+rVV10's, and its conduction-band bottom 0.25 eV above r²SCAN+rVV10's, whose gap is 0.12 eV with the supercell's settings. Spin–orbit coupling is left out, and may narrow that gap by up to a few tenths of an eV. Unless it is said below, a deep level stays put while those edges move, so its depth changes by that edge's shift.", "The level (+1/0) is shallow: no deeper state of its electron was found by a search that began in PBEsol, and a hydrogen-like model with a calculated band mass of 0.061 free-electron masses binds it by under 0.01 eV.", "At a charge of +1, it has 1 Se at 1.50 Å.", "With the Fermi level at the valence-band top, the formation energy is 3.39 eV at a charge of −1. By these runs that charge is never stable, and in a larger cell the defect may not keep it.", "Only its likeliest places were calculated, so a lower one may have been missed. With so narrow a gap in r²SCAN the bands are far from parabolic, so the band mass is rough, and so is a shallow level's depth. Only the nearest neighbours are listed, so longer bonds may be left out.", "The remaining notes are on the crystal's structure and ground state.", "In r²SCAN+rVV10, a gap as narrow as this crystal's is often half the real one, or less."]}, "run_times": {"this_property": ["Our DFT code, r²SCAN single point, 2 runs (10 atoms): 8 s (32 k-points) and 15 s (160 k-points) on 4 vCPUs (AMD EPYC).", "Our DFT code, r²SCAN single point with band energies (10 atoms, 96 k-points, bands at 91 k-points): 10 s on 16 vCPUs (AMD EPYC).", "Our DFT code, r²SCAN single point with band energies, 2 runs (10 atoms, 96 k-points, bands at 3 k-points): 10 s each on 4 vCPUs (AMD EPYC).", "Our DFT code, HSE06 single point (10 atoms, 81 k-points): 86 s on 16 vCPUs (Intel Xeon).", "Our DFT code, HSE06 single point with band energies (10 atoms, 81 k-points, bands at 3 k-points): 81 s on 16 vCPUs (AMD EPYC).", "Our DFT code, r²SCAN single point with band energies (10 atoms, 81 k-points, bands at 4 k-points): 15 s on 4 vCPUs (Intel Xeon 6975P-C).", "Our DFT code, r²SCAN DFPT permittivity and Born charges with their ground state (10 atoms, 45 k-points): 12 min on 4 vCPUs (Intel Xeon 6975P-C).", "Our DFT code, r²SCAN DFPT Γ-point phonons with their ground state (10 atoms, 45 k-points): 93 min on 4 vCPUs (AMD EPYC).", "pydefect, finite-size charge corrections, 12 runs: 2 s each on 4 vCPUs (Intel Xeon), summing to 24 s.", "Its runs, timed or not, include those on the perfect crystal, and any on an element, but not those behind its hull of competing phases."]}}